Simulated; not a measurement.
{"formula": "Ag2ZnP2S6", "space_group": "C2/c", "property": "band gap", "method": {"name": "HSE06, without phonons or spin–orbit coupling, but for the values that name the coupling", "program": "dft", "known_error": "In our tests on 80 compounds of Cu or Ag, HSE06 missed the measured gap by 0.35 eV on average, and was usually too narrow."}, "structure": {"cell": {"a": 6.319, "b": 10.851, "c": 26.334, "beta": 97.25}, "sites": [["Ag", "8f", 0.1085, 0.0913, 0.0592], ["Ag", "8f", 0.1136, 0.1172, 0.1745], ["Zn", "8f", 0.0944, 0.4472, 0.131], ["P", "8f", 0.1148, 0.2367, 0.5813], ["P", "8f", 0.1258, 0.2202, 0.6666], ["S", "8f", 0.0062, 0.4111, 0.5622], ["S", "8f", 0.0791, 0.2891, 0.4332], ["S", "8f", 0.0927, 0.1065, 0.9478], ["S", "8f", 0.1776, 0.4247, 0.3111], ["S", "8f", 0.1743, 0.1892, 0.8148], ["S", "8f", 0.2577, 0.1168, 0.3039]], "relaxed_in": "r²SCAN+rVV10", "starting_structure": "a calculated one from the Materials Project"}, "values": {"band_gap_eV": 2.98, "gap_type": "direct", "valence_top_at": "Γ", "conduction_bottom_at": "Γ", "least_direct_gap_eV": 2.98, "band_gap_with_spin_orbit_eV": 2.97}, "ground_state": {"method": "r²SCAN+rVV10", "program": "dft", "energy_above_hull_meV_per_atom": 0, "band_gap_eV": 2.28, "magnetic_order": "none"}, "notes_on_the_results": {"notes": ["The gap with spin–orbit coupling is HSE06's, less the 0.01 eV that the coupling takes from the gap in r²SCAN on this structure."]}, "run_times": {"this_property": ["HSE06 single point with band energies (44 atoms, 15 k-points, bands at 6 k-points): 64 s on 32 vCPUs (AMD EPYC).", "r²SCAN single point, 2 runs (44 atoms): 8 s (15 k-points) and 14 s (48 k-points) on 16 vCPUs (AMD EPYC).", "r²SCAN single point with band energies, 2 runs (44 atoms, 15 k-points): 13 s (bands at 5 k-points) and 25 s (bands at 36 k-points) on 16 vCPUs.", "r²SCAN+SOC single point with band energies (44 atoms, 15 k-points, with a search for the band edges over many further k-points): 80 s on 16 vCPUs (AMD EPYC).", "Together these used 71 vCPU-minutes.", "Of these, the runs added for a study of the band edges with spin–orbit coupling (methods run: r²SCAN, r²SCAN+SOC) used 37 vCPU-minutes.", "A calculation may also rest on runs that weren't added for it."]}}